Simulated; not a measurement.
{"formula": "Zr2TiNi2Pd2As4", "space_group": "Pm", "property": "band gap", "method": {"name": "HSE06, without phonons or spin–orbit coupling", "program": "dft", "known_error": "In our tests HSE06 closed several narrow gaps, of up to 0.3 eV, and an optical one of 0.75 eV. A zero can also be false where the real crystal has a lower symmetry."}, "values": {"band_gap_eV": 0.0}, "structure": {"cell": {"a": 6.428, "b": 3.827, "c": 7.376, "beta": 90.11}, "sites": [["Zr", "1a", 0, 0, 0], ["Zr", "1b", 0.0692, 0.5, 0.6217], ["Ti", "1a", 0.507, 0, 0.1419], ["Ni", "1a", 0.3971, 0, 0.7591], ["Ni", "1a", 0.908, 0, 0.3698], ["Pd", "1b", 0.1748, 0.5, 0.253], ["Pd", "1b", 0.6857, 0.5, 0.8793], ["As", "1a", 0.3207, 0, 0.4461], ["As", "1a", 0.7695, 0, 0.6695], ["As", "1b", 0.3005, 0.5, 0.9326], ["As", "1b", 0.7664, 0.5, 0.2234]], "relaxed_in": "r²SCAN", "starting_structure": "a calculated one from the Open Quantum Materials Database"}, "ground_state": {"method": "r²SCAN", "program": "dft", "energy_above_hull_meV_per_atom": 42, "band_gap_eV": 0.0, "magnetic_order": "none"}, "notes_on_the_results": {"notes": ["The valence and conduction bands overlap, by at least 0.31 eV."]}, "run_times": {"this_property": ["HSE06 single point with band energies (11 atoms, 105 k-points, bands at 15 k-points): 89 s on 16 vCPUs (Intel Xeon)."]}}